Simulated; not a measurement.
{"material": "amorphous Si₂₂Se₇₈", "nominal_atomic_percent": {"Se": 78.0, "Si": 22.0}, "how_its_cells_were_made": "A learned potential (a NEP) cooled 6 melts of about 100 atoms (starting temperature 1200 K) at 0.7 K/ps, under 0.3 GPa, and another, PET-MAD, annealed them. VASP, in r²SCAN+rVV10 without spin, then relaxed each glass's atoms and volume at 0 K. The melts were cooled under a load, which was chosen to bring six trial glasses near their measured densities. So fast a quench leaves more disorder than a real glass has, and the composition may really crystallise or unmix.", "cells": 6, "density": {"method": "The volume that VASP's r²SCAN+rVV10 gave after the learned potential's quench.", "known_error": "It was about 4% under the measured density in 32 chalcogenide glasses and films.", "g_per_cm3": 3.59}, "thermal_conductivity": {"method": "Calculated by the harmonic theory of Allen and Feldman, in r²SCAN+rVV10 without spin, by our plane-wave PAW DFT code. That relaxed each cell's atoms again at its volume, to 0.003 eV/Å, and found its force constants by perturbation theory, at 300 eV and Γ. They were interpolated to 4×4×4 wavevectors, with the long-ranged forces of the Born charges. A mode's diffusivity sums its couplings to the others by the heat flux, and we gave that sum's delta function a Gaussian's standard deviation of 0.42 to 0.44 meV, which is four spacings of the lower half of the modes. The modes have Bose–Einstein statistics, and the structure is frozen at every temperature. Anharmonicity, the long free paths of sound waves, any electrons' heat and a film's interfaces are left out.", "known_error": "It usually reads low, and it failed its check on changes. For about 35 chalcogenide glasses and films at room temperature, it gave a median of about 0.75 of the measured value, and 0.6 to 1.15 for eight in ten. Most bulk selenides read about 0.7, as did Ge₂Sb₂Te₅, the best-measured film, while one laboratory's films and two Te-rich glasses mostly read high. It followed the changes among bulk Ge–Ga–Se glasses, but among like tellurides it did worse than assuming none. Other temperatures are unchecked, and many such glasses soften or crystallise below 600 K.", "numerical_tests": "In tests on about ten chalcogenide cells, another k-point moved the value at 300 K by up to 4%, and the recommended 500 eV by about 1% at most. Leaving out the Born charges' forces lowered it by 2 to 6%. VASP's force constants, with our own sum, gave 7% more in one cell. Twice the atoms moved GeSe₂'s by −1 ± 3%.", "at_300_k_w_per_m_k": 0.135, "its_standard_error_over_the_cells": 0.003, "by_cell_at_300_k_w_per_m_k": {"1": 0.134, "2": 0.131, "3": 0.126, "4": 0.144, "5": 0.142, "6": 0.134}, "thermal_diffusivity_at_300_k_mm2_per_s": 0.113, "by_temperature_w_per_m_k": {"100 K": 0.115, "150 K": 0.124, "200 K": 0.13, "250 K": 0.133, "300 K": 0.135, "400 K": 0.138, "500 K": 0.139, "600 K": 0.14}}, "minimum_thermal_conductivity": {"method": "Cahill and Pohl's formula, for comparison, with the speeds of sound from Voigt's averages of VASP's r²SCAN+rVV10 elastic constants. For those a learned potential proposed how the ions follow a strain.", "known_error": "It reads high. For about 35 chalcogenides, the value at 300 K was a median 1.3 times the measured one, and 1.1 to 2.1 for eight in ten. Such cells' Young's moduli average about 14% under the measured ones, so the speeds are probably a little low.", "longitudinal_and_transverse_speeds_km_per_s": [2.04, 1.1], "at_300_k_w_per_m_k": 0.23, "at_high_temperature_w_per_m_k": 0.24}, "thermodynamics": {"method": "Our harmonic sums over the same r²SCAN+rVV10 modes of our DFT code, at constant volume.", "known_error": "They weren't checked against measurements. They leave out anharmonicity, expansion, the glass transition and the configurational entropy.", "heat_capacity_j_per_g_k": {"100 K": 0.226, "150 K": 0.274, "200 K": 0.304, "250 K": 0.322, "300 K": 0.334, "400 K": 0.348, "500 K": 0.355, "600 K": 0.359}, "vibrational_entropy_at_300_k_j_per_k_and_mole_of_atoms": 38.2, "zero_point_energy_mev_per_atom": 34.7}, "vibrations": {"method": "Our sums over the same harmonic r²SCAN+rVV10 modes and Allen–Feldman diffusivities of our DFT code, with the cells pooled. A participation ratio is 1 where all atoms share a mode's energy equally.", "known_error": "They weren't checked against measurements. In four cells of various glasses, VASP's wavenumbers agreed within about 5 cm⁻¹ (root mean square). So small a cell describes the lowest band poorly, and overstates a localised mode's participation ratio.", "columns": ["per cent of the modes", "their mean diffusivity in mm²/s", "per cent of the conductivity at 300 K", "their mean participation ratio at Γ", "per cent of the infrared intensity at Γ, by the Born charges of every cell"], "by_wavenumber_per_cm": {"0 to 50": [17.0, 0.27, 44.7, 0.4, 0.2], "50 to 100": [21.1, 0.148, 30.1, 0.38, 0.8], "100 to 150": [17.6, 0.076, 12.6, 0.32, 1.2], "150 to 200": [3.7, 0.028, 1.0, 0.17, 0.2], "200 to 250": [11.4, 0.013, 1.3, 0.11, 2.7], "250 to 300": [7.1, 0.006, 0.4, 0.05, 1.9], "300 to 350": [1.9, 0.005, 0.1, 0.05, 1.2], "350 to 400": [5.5, 0.078, 3.2, 0.09, 54.1], "400 to 450": [6.8, 0.096, 4.6, 0.1, 25.9], "450 to 500": [7.4, 0.043, 2.1, 0.11, 11.7], "500 to 550": [0.4, 0.009, 0.0, 0.04, 0.1]}}, "dielectric_response": {"method": "Perturbation theory in r²SCAN+rVV10 by our DFT code, on one shifted k-point, with the ions' part from the harmonic modes at Γ. One soft mode can dominate that part in a cell, so these are medians over every cell.", "known_error": "These weren't checked against measurements, and defect levels in a quenched cell's gap can inflate them. In 99 chalcogenide cells the electronic constant was a median 6% above that of a method in VASP, and the static one 9%.", "electronic_dielectric_constant": 5.19, "static_dielectric_constant": 6.27, "mean_born_charges_e": {"Se": -0.63, "Si": 2.23}}, "run_times": ["r²SCAN+rVV10 relaxation, perturbation theory with a field and Allen–Feldman sums in our DFT code, 6 runs (100 atoms): 944 to 1,109 s each on 16 vCPUs (AMD EPYC)."]}